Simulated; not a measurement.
{"formula": "MnAlO(PO4)", "space_group": "P2_1/c", "property": "refractive index and optical absorption", "method": {"name": "r²SCAN+U by independent particles, moved to HSE06's gap, without excitons, local fields, phonons or spin–orbit coupling", "program": "dft", "known_error": "We have no test on magnets, and in our tests on 54 other crystals with direct gaps over 1.2 eV, it missed the refractive index measured below the gap by 3% on average."}, "notes": ["In a magnet one shift for all transitions is crude, and those within an ion's own shell, which colour many such crystals, are missing.", "The onsets share the error of HSE06's gap. We have no test on such salts of divalent manganese, and in our tests on ten ionic halides without moments, to which it gave 4 to 6 eV, HSE06 was 1.1 to 2.6 eV narrower than the measured band gap.", "The remaining notes are on the crystal's structure and ground state.", "In our tests on oxides of divalent Mn or Ni, the gap in r²SCAN with a U was mostly too narrow, by up to 1.8 eV.", "r²SCAN+U can choose the wrong magnetic order, or give one to a crystal that really has none."], "structure": {"cell": {"a": 7.203, "b": 10.587, "c": 5.548, "beta": 97.37}, "sites": [["Mn", "4e", 0.0172, 0.1446, 0.1201], ["Al", "4e", 0.3586, 0.1739, 0.5715], ["P", "4e", 0.2256, 0.5955, 0.9237], ["O", "4e", 0.092, 0.6801, 0.0472], ["O", "4e", 0.1247, 0.5448, 0.6819], ["O", "4e", 0.2689, 0.2319, 0.2857], ["O", "4e", 0.2852, 0.0157, 0.5945], ["O", "4e", 0.3968, 0.6729, 0.8767]], "relaxed_in": "r²SCAN+U (U = 1.7 eV on Mn)", "starting_structure": "a guess, made by putting other elements into another crystal's structure, and relaxing or resizing it with learned potentials"}, "values": {"refractive_index_at_long_wavelengths": 1.59, "electronic_permittivity": 2.52, "refractive_index_at_589_nm": 1.6, "refractive_index_at_589_nm_by_polarisation": {"at 24° from a": 1.59, "along b": 1.6, "at 31° from c": 1.61}, "birefringence_at_long_wavelengths": 0.016, "birefringence_at_589_nm": 0.017, "abbe_number": 67, "onset_of_direct_absorption_at_1_per_μm_eV": 6.0, "onset_above_band_gap_eV": 1.15, "onset_of_direct_absorption_at_10_per_μm_eV": 7.81, "direct_absorption_at_589_nm_per_μm": 0, "efficiency_of_an_ideal_solar_cell_0.5_μm_thick_by_direct_absorption_percent": 0.0}, "ground_state": {"method": "r²SCAN+U", "program": "dft", "energy_above_hull_meV_per_atom": 0, "magnetic_order": "antiferromagnetic"}, "notes_on_the_results": {"notes": ["Every transition is moved up by 1.04 eV, which makes the least direct gap 4.85 eV, as in HSE06. That is also its band gap.", "The transition across r²SCAN+U's least direct gap, at Γ, is forbidden or nearly so: its Kane energy 2|p|²/m is under 0.01 eV. No transition at that point up to 3.0 eV higher has a mean Kane energy of 1 eV.", "Direct absorption that is under 1 per μm, but can still matter in a thick piece, begins at the least direct gap of 4.85 eV.", "Some polarisation reaches 1 per μm at 5.94 eV, and at 6.41 eV all of them do, a spread of 0.47 eV. The first polarisation lies at 31° from c and the last perpendicular to the ab plane, 22° apart. In between, the strongest absorption falls back to 1.1 per μm, at 6.27 eV."]}, "run_times": {"this_property": ["HSE06 single point with band energies (32 atoms, 12 k-points, bands at 4 k-points, spin-polarised): 63 s on 16 vCPUs (AMD EPYC).", "r²SCAN+U single point with independent-particle optics, 2 runs (32 atoms, 108 k-points, spin-polarised): 1.8 min (1 k-point for the optics, 74 empty bands) and 25 min (112 empty bands) on 16 vCPUs (AMD EPYC).", "Together these used 7.4 vCPU-hours."]}}